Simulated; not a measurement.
{"formula": "K4SiS4", "space_group": "P4_2/nmc", "property": "band gap", "method": {"name": "HSE06, without phonons or spin–orbit coupling, but for the values that name the coupling", "program": "dft", "known_error": "In our tests on crystals other than halides to which it gave 4 to 6 eV, HSE06 missed 14 measured band gaps by 0.4 eV on average, nearly always too narrow, and 28 edges of absorption by as much, either way."}, "caution": "The crystal's structure or ground state is in some doubt; see the notes after the results.", "values": {"band_gap_eV": 4.05, "gap_type": "direct", "valence_top_at": "Γ", "conduction_bottom_at": "Γ", "least_direct_gap_eV": 4.05, "band_gap_with_spin_orbit_eV": 4.05}, "structure": {"origin_choice": 2, "cell": {"a": 8.673, "c": 6.641}, "sites": [["K", "8g", 0.25, 0.0257, 0.5966], ["Si", "2a", 0.75, 0.25, 0.75], ["S", "8g", 0.25, 0.5449, 0.0705]], "relaxed_in": "r²SCAN+rVV10", "starting_structure": "a calculated one from the Alexandria database"}, "ground_state": {"method": "r²SCAN+rVV10", "program": "dft", "energy_above_hull_meV_per_atom": 20, "band_gap_eV": 3.39, "magnetic_order": "none"}, "notes_on_the_results": {"notes": ["Spin–orbit coupling doesn't change the gap in r²SCAN on this structure, and so is taken not to change HSE06's.", "The remaining notes are on the crystal's structure and ground state.", "The crystal lies 20 meV per atom above another structure of this formula, one built by analogy with a form of K₄GeS₄, in space group P-43n."]}, "run_times": {"this_property": ["HSE06 single point with band energies (18 atoms, 3×3×3 k-mesh, bands at 5 k-points): 19 s on 16 vCPUs (AMD EPYC).", "r²SCAN single point, 2 runs (18 atoms): 7 s (24 k-points) and 11 s (72 k-points) on 4 vCPUs (AMD EPYC).", "r²SCAN single point with band energies (18 atoms, 24 k-points, bands at 58 k-points): 15 s on 16 vCPUs (Intel Xeon).", "r²SCAN single point with band energies (18 atoms, 24 k-points, bands at 5 k-points): 8 s on 4 vCPUs (AMD EPYC).", "r²SCAN+SOC single point with band energies (18 atoms, 24 k-points, with a search for the band edges over many further k-points): 22 s on 16 vCPUs (Intel Xeon).", "Together these used 17 vCPU-minutes.", "Of these, the runs added for a study of the band edges with spin–orbit coupling (methods run: r²SCAN, r²SCAN+SOC) used 12 vCPU-minutes.", "A calculation may also rest on runs that weren't added for it."]}}